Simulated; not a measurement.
{"molecule": "InMe(dmp)", "what": "The cross section and rate for the ionisation of (3-dimethylaminopropyl)(methyl)indium by electrons, with its polarisability, in the gas", "formula": "C6H15InN", "ligands": {"Me": "methyl", "dmp": "3-dimethylaminopropyl"}, "about": "Each species is calculated as one molecule in vacuum, in its lowest form found. Molecules are chosen to fill series, and some have never been made.", "series": ["The ions of InMeX, in the gas", "The ions of InMeₙ(dmp), in the gas"], "method": {"structure": "The lowest form found of the neutral, a doublet, from starts that the learned potential OrbMol-v2 proposed. It was relaxed in ωB97X-D3(BJ), in PySCF.", "cross_section": "The binary-encounter-Bethe (BEB) model of Kim and Rudd (Phys. Rev. A 50, 3954), a formula with no fitted constant, on the binding and kinetic energies of Hartree–Fock orbitals from PySCF 2.15.1. Those are in def2-TZVP. The level with the largest share (99%) of the orbital that ωB97X-D3(BJ)'s ion lacks is moved to ωB97M-V's vertical ionisation energy, as is any that lies above that, and the others keep Hartree–Fock's energies, which are often too deep. The rates depend strongly on those levels, so they're rougher than the peak. It's the total over all the ions that a collision gives, but leaves out excitation followed by autoionisation. Orbitals of like energies are listed together. Atoms beyond Ne have that basis uncontracted, and SBKJC core potentials, after Huo and Kim (Chem. Phys. Lett. 319, 576). Ionisation from those cores is left out.", "on_G₀W₀'s_levels": "The same sum, on ωB97X-D3(BJ)'s orbitals in that basis, with their binding energies from PySCF's G₀W₀ (density-fitted, by analytic continuation), and with no level moved. Each estimates a band of the photoelectron spectrum, without spin–orbit coupling, though beyond about 20 eV a real band often breaks up into satellites. Levels that DFT puts deeper than 40 eV only keep DFT's energies, and are marked so. A level's make-up is Löwdin's, in the free atoms' orbitals. Each spin has levels of its own, which only roughly stand for the ion's multiplets.", "dipole_and_polarisability": "ωB97M-V without its VV10 term, in PySCF, with all electrons in x2c-TZVPPall and diffuse functions. The polarisability is the electronic part alone, from the dipole in small static fields."}, "checks_against_measurements": ["On 13 measured peak cross sections of main-group molecules (etchants, CO2 and halides of Si, Ga, Ge and Sn), BEB on Hartree–Fock's levels is off by a mean of 1.54 Å² (20.6%), and it misses the limits that were set beforehand (20% in values, 50% in their differences, and 85% of those with the right sign). Its mean signed error is -9.8%, and its largest is 3.71 Å². Its differences between related molecules are 38% off, and 10 of the 11 that are clearly not zero have the right sign. On those 13, BEB on G₀W₀'s levels is off by 22.7%, and misses the limits too. On 7 more (alcohols, oxides of nitrogen and C2H2), which are too few to judge, the two are off by 12.5% and 20.6%, or 16.1% and 19.5% with a rough value for SiMe4.", "The rates, and the cross sections away from the peak, aren't checked.", "On 240 measured photoelectron bands up to 20 eV, of 50 small closed-shell molecules with no metal (matched in order), G₀W₀ is off by a mean of 0.24 eV (1.6%) and at most 1.0 eV, which passes the limit of 3% that was set beforehand. On 58 measured first bands of closed shells, many with heavy atoms, G₀W₀ is off by a mean of 0.15 eV (1.3%) and at most 0.5 eV, which passes the limit of 3% that was set beforehand. Radicals' aren't checked.", "On 16 measured polarisabilities (of hydrides, halides, three metallocenes and OsO4), ωB97M-V is off by a mean of 0.31 Å³ (3.6%), which passes the limit of 6% that was set beforehand, as do its trends. It had no case like this one, so this counts as unchecked."], "vertical_ionisation_energy_eV": {"ωB97M-V": 5.9, "PBE0-D3(BJ)": 5.85, "r²SCAN-D4": 5.92, "B2GP-PLYP-D3(BJ)": 5.83}, "Hartree–Fock_orbitals_[binding_eV,kinetic_eV,electrons]": [[6.4, 20.3, 1, "moved to the ionisation energy"], [8.5, 31.3, 1], [9.2, 32.3, 1], [10.3, 37.2, 1], [10.6, 40.0, 1], [12.2, 31.9, 1], [12.7, 30.4, 3], [13.2, 32.9, 2], [13.9, 27.8, 3], [14.1, 31.1, 3], [14.3, 31.8, 2], [14.7, 30.4, 2], [15.6, 27.7, 4], [16.2, 27.4, 2], [17.3, 32.7, 2], [18.3, 28.7, 3], [18.6, 27.4, 1], [21.0, 35.6, 2], [23.0, 38.7, 2], [23.8, 40.4, 2], [25.1, 46.0, 2], [26.5, 112.4, 10], [26.6, 57.2, 1], [26.7, 64.8, 1], [28.5, 38.5, 2], [34.4, 46.0, 2], [95.8, 89.6, 6], [143.1, 59.7, 2], [305.6, 436.0, 12], [424.4, 601.9, 2]], "BEB_cross_section_Å²": {"8 eV": 0.652, "10 eV": 1.38, "12 eV": 2.3, "15 eV": 4.24, "20 eV": 8.78, "30 eV": 15.6, "50 eV": 21.4, "70 eV": 22.7, "100 eV": 22.1, "200 eV": 17.6, "500 eV": 10.5, "1000 eV": 6.39}, "its_peak": {"eV": 74, "Å²": 22.7}, "BEB_rate_coefficient_for_Maxwellian_electrons_m³_per_s": {"kT = 2 eV": {"value": 1.8e-15, "with_the_methods'_highest_and_lowest_ionisation_energies": [1.8e-15, 1.9e-15]}, "kT = 3 eV": {"value": 8.2e-15, "with_the_methods'_highest_and_lowest_ionisation_energies": [8.2e-15, 8.4e-15]}, "kT = 5 eV": {"value": 3.8e-14, "with_the_methods'_highest_and_lowest_ionisation_energies": [3.8e-14, 3.8e-14]}, "kT = 10 eV": {"value": 1.7e-13, "with_the_methods'_highest_and_lowest_ionisation_energies": [1.7e-13, 1.7e-13]}}, "on_G₀W₀'s_levels": {"G₀W₀_levels_[binding_eV,kinetic_eV,electrons,make-up]": [[6.0, 22.7, 1, "45% In 5p, 23% In 5s"], [8.1, 32.5, 1, "72% C 2p"], [8.5, 33.6, 1, "73% C 2p"], [9.4, 41.5, 1, "42% N 2p, 28% C 2p"], [9.6, 42.7, 1, "46% N 2p, 24% C 2p"], [11.5, 30.3, 1, "47% C 2p, 28% H 1s"], [11.8, 31.6, 3, "59% C 2p, 31% H 1s"], [12.2, 32.1, 2, "60% C 2p"], [13.0, 28.1, 4, "57% C 2p, 37% H 1s"], [13.2, 32.9, 4, "57% C 2p, 27% H 1s"], [13.8, 31.1, 2, "56% C 2p, 38% H 1s"], [14.6, 28.4, 4, "61% C 2p, 33% H 1s"], [15.1, 28.1, 2, "63% C 2p, 30% H 1s"], [16.0, 33.9, 2, "49% C 2p, 22% H 1s"], [16.8, 28.9, 4, "52% C 2p, 21% H 1s"], [18.8, 37.0, 2, "32% H 1s, 29% C 2p"], [20.4, 41.5, 2, "30% H 1s, 29% C 2s"], [20.8, 46.3, 2, "41% C 2s, 34% H 1s"], [22.0, 69.9, 2, "37% In 4d, 26% C 2s"], [22.6, 118.0, 6, "96% In 4d"], [22.8, 96.6, 4, "73% In 4d"], [23.5, 39.1, 2, "45% C 2s, 29% H 1s"], [24.7, 38.2, 2, "57% C 2s, 20% H 1s"], [29.3, 46.7, 2, "42% N 2s, 26% C 2s"], [83.6, 89.9, 6, "100% In 4p", "DFT's"], [126.7, 60.5, 2, "99% In 4s", "DFT's"], [279.7, 435.5, 12, "99% C 1s", "DFT's"], [393.3, 601.4, 2, "100% N 1s", "DFT's"]], "BEB_cross_section_Å²": {"8 eV": 0.537, "10 eV": 1.43, "12 eV": 2.5, "15 eV": 5.18, "20 eV": 10.5, "30 eV": 18.3, "50 eV": 24.5, "70 eV": 25.7, "100 eV": 24.9, "200 eV": 19.7, "500 eV": 11.6, "1000 eV": 7.08}, "its_peak": {"eV": 72, "Å²": 25.7}, "BEB_rate_coefficient_for_Maxwellian_electrons_m³_per_s": {"kT = 2 eV": 1.8e-15, "kT = 3 eV": 9.1e-15, "kT = 5 eV": 4.4e-14, "kT = 10 eV": 1.9e-13}, "agreement": "Its first level, at 6.05 eV, is 2% above ωB97M-V's vertical ionisation energy. Its peak is 13% above that on Hartree–Fock's levels, and its rate at kT = 3 eV is 11% above theirs."}, "in_ωB97M-V": {"dipole_moment_D": 3.51, "mean_polarisability_Å³": 19.9}, "atoms_in_ωB97X-D3(BJ)_Å": "In 0.000 0.000 0.000; C 0.170 -1.757 1.295; H -0.541 -1.677 2.132; H -0.055 -2.688 0.751; H 1.187 -1.832 1.718; C 1.385 1.668 0.397; C 2.417 1.682 -0.735; C 2.857 0.271 -1.131; N 1.730 -0.561 -1.601; C 2.074 -1.984 -1.576; C 1.292 -0.170 -2.944; H 0.880 2.641 0.488; H 1.879 1.461 1.363; H 2.006 2.199 -1.619; H 3.329 2.246 -0.464; H 3.277 -0.230 -0.243; H 3.651 0.294 -1.903; H 1.201 -2.580 -1.881; H 2.915 -2.210 -2.259; H 2.351 -2.281 -0.556; H 0.429 -0.783 -3.240; H 2.103 -0.306 -3.685; H 0.976 0.881 -2.950", "run_times": ["ωB97X-D3(BJ) relaxations of a neutral species, with its vibrations, and its single points in four functionals and with spin–orbit coupling, and its ions at that structure, its Hartree–Fock orbitals and its dipole in small fields, in PySCF (23 atoms): 1,513 s on 8 vCPUs (AMD EPYC).", "ωB97X-D3(BJ) single points of a neutral and its cation, with the neutral's Hartree–Fock orbitals and G0W0 levels, in PySCF (23 atoms): 402 s on 8 vCPUs (AMD EPYC)."]}